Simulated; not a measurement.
{"guest": "Ni", "face": "CoSi₂(111)", "about": "Ni in place of Co, from the face inwards. That bears on whether it gathers at the face of a growing film of CoSi2, or is buried in it. The face was cut from the crystal with a = 5.35 Å, with Si outermost. ", "method": "Plane-wave PAW DFT in VASP 6.6.1, with its usual datasets at 450 eV. rev-vdW-DF2 made the structures, from the proposals of the learned potential PET-MAD. RPBE, BEEF-vdW and r²SCAN+rVV10 are single points on those, with all lengths scaled to each one's own lattice. The face is an ideal one, in a small cell with no other defect, and energies are electronic unless they say otherwise. The slab is Co16Si32, 10.7 Å thick with its lowest 12 atoms held, in a cell of 0.50 nm² by 24.3 Å. Its k-mesh is 3×3 for structures and 5×5 for energies, which are extrapolated from a Gaussian smearing of 0.2 eV, and have a dipole correction. The slab's runs have no spin, and each state was tested for a magnet from one start in rev-vdW-DF2. Against rev-vdW-DF2's, lengths are +0.7% in RPBE, +0.2% in BEEF-vdW, -0.7% in r²SCAN+rVV10. The guest is counted from ferromagnetic solid Ni, and the atom that it replaces from ferromagnetic solid Co, which needn't be in equilibrium with this compound.", "search": "One Co atom was replaced in each of 2 of its planes. At each site, PET-MAD relaxed 32 starts up to 1.5 Å off the site, and DFT the lowest one or two that stayed within 2.4 Å of it and left the other atoms on theirs. Any structure in which whole planes of the film had slid was set aside, even if lower, since these values are for the unfaulted film. The guest may be lower between the atoms, on top of the face, or where a neighbour has filled the site, none of which is sought here, and nor is any barrier.", "known_errors": ["Our check against measurements, mostly quoted ones, had only lone atoms in pure metals, with no halogen and only two on a lattice site. It added the interstitials' zero-point energies. For the deepest H's energy against the enthalpy of solution in the bulk, in 14 cases (H), rev-vdW-DF2 was off by a mean 0.11 eV (24% of their mean size), and by 21% in the changes between them, which met our mark. The first figure is 42% in RPBE, 52% in BEEF-vdW and 23% in r²SCAN+rVV10. For the face's state against the deepest, beside the enthalpy of segregation, in 15 cases (C, S, Si and H), rev-vdW-DF2 was off by a mean 0.29 eV (23% of their mean size), and by 56% in the changes between them, which missed our mark. The first figure is 25% in RPBE, 25% in BEEF-vdW and 30% in r²SCAN+rVV10. Those on a lattice site were off by 0.70 eV (50%) and 0.75 eV (79%), against measurements that we had marked beforehand as weak.", "In random samples, the differences between a case's states and tops moved by a mean 0.01 eV (1% of their mean size) and at most 0.10 eV, in 174 cases, with two more k-points each way in rev-vdW-DF2. Lone atoms' formation energies then moved by a mean 0.01 eV (1% of their mean size) and at most 0.14 eV, in 171 cases. The Bader charges' grid wasn't tested.", "Our DFT code, a second code with its own datasets, differed on the energies between states and tops by a mean 0.02 eV (1% of their mean size) and at most 0.14 eV, in 122 cases, and in r²SCAN+rVV10 by a mean 0.02 eV (1% of their mean size) and at most 0.15 eV, in 122 cases. It didn't repeat the formation energies.", "On lattice sites, a larger slab moved those differences in rev-vdW-DF2 by a mean 0.11 eV (13% of their mean size) and at most 0.53 eV, in 18 cases, and the formation energies by a mean 0.09 eV (5% of their mean size) and at most 0.59 eV, in 20 cases.", "Between the atoms, a larger slab moved those differences in rev-vdW-DF2 by a mean 0.08 eV (4% of their mean size) and at most 0.37 eV, in 9 cases, and the formation energies by a mean 0.05 eV (4% of their mean size) and at most 0.20 eV, in 9 cases.", "With three times the starts, on the same potential, 1 of 119 states and 1 of 15 tops were new or over 0.05 eV lower."], "sites": [{"site_under_the_outermost_atoms_Å": 0.7, "the_guest_lies": "in the site", "formation_energy_eV": {"rev-vdW-DF2": -0.13, "RPBE": -0.12, "BEEF-vdW": -0.12, "r²SCAN+rVV10": -0.34, "range": "0.22 eV, 124% of their mean size", "signs": "agree"}, "energy_over_that_at_3.8_Å_eV": {"rev-vdW-DF2": -0.14, "RPBE": -0.13, "BEEF-vdW": -0.15, "r²SCAN+rVV10": -0.13, "range": "0.02 eV, 15% of their mean size", "signs": "agree"}, "in_rev-vdW-DF2": {"move_off_the_site_Å": 0.03, "height_over_the_clean_face's_outermost_atoms_Å": -0.65, "nearest_neighbours_Å": {"Si": [2.32, 2.32, 2.32, 2.34, 2.34, 2.34, 2.35]}, "bader_charge_e": -0.9, "largest_move_of_a_film_atom_Å": 0.05, "it_and_its_neighbours_Å": "Ni 0.00 0.00 -0.65; Si -1.93 -1.11 0.02; Si 1.93 -1.11 0.02; Si 0.00 2.22 0.02; Si 1.90 1.10 -1.46; Si 0.00 -2.19 -1.46; Si -1.90 1.10 -1.46; Si 0.00 0.00 -3.00"}}, {"site_under_the_outermost_atoms_Å": 3.8, "the_guest_lies": "in the site", "formation_energy_eV": {"rev-vdW-DF2": 0.02, "RPBE": 0.02, "BEEF-vdW": 0.03, "r²SCAN+rVV10": -0.21, "range": "0.24 eV, of values near zero", "signs": "too near zero to tell"}, "in_rev-vdW-DF2": {"move_off_the_site_Å": 0.01, "height_over_the_clean_face's_outermost_atoms_Å": -3.77, "nearest_neighbours_Å": {"Si": [2.34, 2.34, 2.34, 2.34, 2.35, 2.35, 2.35, 2.35]}, "bader_charge_e": -1.06, "largest_move_of_a_film_atom_Å": 0.05, "it_and_its_neighbours_Å": "Ni 0.00 0.00 -3.77; Si 0.00 -2.20 -4.54; Si 1.91 1.10 -4.54; Si -1.91 1.10 -4.54; Si 0.00 0.00 -6.10; Si 1.91 -1.10 -2.98; Si -1.91 -1.10 -2.98; Si 0.00 2.21 -2.98; Si 0.00 0.00 -1.42"}}], "run_times": ["rev-vdW-DF2 single points on a crystal at several volumes in VASP, 3 runs (1 to 3 atoms): 356 to 432 s each on 16 vCPUs (AMD EPYC).", "RPBE single points on a crystal at several volumes in VASP, 3 runs (1 to 3 atoms): 37 to 76 s each on 16 vCPUs (AMD EPYC).", "BEEF-vdW single points on a crystal at several volumes in VASP, 3 runs (1 to 3 atoms): 380 to 445 s each on 16 vCPUs (AMD EPYC).", "r²SCAN+rVV10 single points on a crystal at several volumes in VASP, 3 runs (1 to 3 atoms): 106 to 214 s each on 16 vCPUs (AMD EPYC).", "a search with the learned potential PET-MAD, 3 runs (48 atoms): 35 to 49 s each on 16 vCPUs (AMD EPYC, Intel Xeon).", "rev-vdW-DF2 relaxation of a slab in VASP, with the learned potential PET-MAD choosing the steps, 4 runs (48 atoms): 300 to 344 s each on 16 vCPUs (AMD EPYC).", "rev-vdW-DF2 single point on a slab in VASP, with Bader's charges by critic2, 3 runs (48 atoms): 429 to 617 s each on 16 vCPUs (AMD EPYC).", "RPBE, BEEF-vdW and r²SCAN+rVV10 single points on a slab in VASP, 3 runs (48 atoms): 1,353 to 1,775 s each on 16 vCPUs (AMD EPYC).", "rev-vdW-DF2 test for spin in VASP, 3 runs (48 atoms): 543 to 689 s each on 16 vCPUs (AMD EPYC, Intel Xeon)."]}